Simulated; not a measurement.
{"material": "amorphous SiO₂/largely crystalline HfO₂ with an oxide layer of Tm", "family": "dipole layers between amorphous silica and largely crystalline hafnia", "design": {"dopant": "Tm", "codopant": null, "share": 50}, "added_cations_1e14_per_cm2": {"Tm": 7.26}, "method": "Learned potentials made this structure. NEP89 quenched the two films, and PET-MAD relaxed them, and then, with every mass set to 25 u, melted the middle of the stack at 5000 K, held it at 3200 K for 4.5 ps, cooled it to 1400 K in 9 ps and then to 100 K, and relaxed it. r²SCAN in our DFT code at 500 eV (PAW, Γ point, dipole correction) then relaxed it for up to 12 steps, towards 0.12 eV/Å. Atoms tagged 0 stayed where the potentials put them, and those tagged 2 moved as one body. The undoped stacks' and crystalline oxides' values were calculated beforehand in our DFT code, with the same PAW files. A threshold shift is the vacuum step of a blank, which is the same stack with a layer of HfO₂, less this stack's. The learned potential is poor for open 4f shells, so it melted Lu in place of Tm, and only the DFT relaxation tells the two apart. There Tm is trivalent, with its 4f electrons held in the core, so their levels are left out of the gap.", "check_against_measurements": "This method missed its check: for six elements, differences between mean shifts were 0.32 V off, where 0.25 was allowed and predicting no change gives 0.44. That supports a large change's direction, and not its size. The other quantities are unchecked. No measured shift was compared for Tm.", "limits": "There is no silicon channel, gate metal or fixed charge, and the layer was put at the interface by hand. The potentials have no explicit long-range electrostatics. PET-MAD's energies favour large dipoles more than r²SCAN's do, so it probably exaggerates differences between layers. The slab's free faces can set its gap. The melt's height is fixed by an assumed volume for each oxide, which the added thickness mostly repeats.", "note": "This is one small glass. Its step scatters from glass to glass by 0.6 to 1.2 V, depending on the layer, so only the mean of many is a prediction. A state's shares are as our DFT code divides it among the atoms, and another division would give other shares.", "caution": "Some of these results are doubtful; see the notes after them.", "zero_of_the_shifts": "The blank only adds HfO₂ to HfO₂, which should shift nothing, yet its vacuum step lies 0.26 ± 0.05 V from that of the stack with no layer, for an unknown cause. So the zero of these shifts is unsure by about that much, and those from the blank were mostly more negative than the measured ones.", "threshold_shift_of_all_cells_V": {"mean": -0.266, "standard_error": 0.083, "cells": 126, "mean_from_the_stack_with_no_layer": -0.01}, "r2SCAN": {"vacuum_step_hafnia_less_silica_eV": -1.733, "slab_gap_eV": 3.712, "highest_filled_state_shares": {"O": 0.94, "Si": 0.01, "Hf": 0.0, "Tm": 0.05}, "lowest_empty_state_shares": {"O": 0.39, "Si": 0.0, "Hf": 0.61, "Tm": 0.0}, "threshold_shift_V": 0.053, "largest_force_left_eV_per_angstrom": 0.069, "dopants": {"Tm": {"effective_coordination_number": 5.08, "oxygen_bond_angstrom": 2.212, "share_of_its_oxygens_on_Si": 0.55, "share_of_its_oxygens_on_Hf": 0.55}}, "Si_O_Si_bridges": 39, "oxygens_on_one_Si": 18, "O_O_bonds": 0}, "structure_from_the_learned_potentials": {"cell_angstrom": [10.5, 10.5, 29.0], "elements": "O O Si O O Si O Si Si O O O Si O O O O O O O O O O Si O O O O O Si Si O Si Si O O O O Si O O O O Si Si O Si Si Si O O Si Si O Si O O O Si O O O Si O Si O O Si O O O Si O O Hf O O O Hf O Hf O O O O O O Hf O O Hf O O O O O Hf O Hf O Hf O Hf O Hf Hf O Hf Hf Hf O Hf O O Hf O O Hf O Hf O Hf O O O O O O O O Hf Hf O Hf O O O O Hf O Hf O O O O Tm O O O Tm O O Tm Tm Tm Tm O O Tm O O O Tm O", "tags": "10111001000001111011110001100110010111100010001010000010110100100001101012122121121112211211112112221122221222212121212211221221111211122221121211111111111111111111", "positions_angstrom": [[6.281, 6.748, 10.717], [4.267, 9.809, 8.723], [2.118, 5.183, 10.434], [9.965, 5.803, 12.565], [0.279, 1.271, 16.086], [1.011, 0.326, 6.676], [6.202, 9.382, 6.802], [7.049, 0.406, 15.532], [4.406, 6.244, 7.144], [1.91, 1.123, 5.574], [3.037, 5.492, 7.535], [6.726, 3.792, 5.115], [10.164, 8.204, 6.563], [1.134, 6.419, 9.975], [10.062, 3.307, 13.267], [10.052, 9.983, 13.371], [9.431, 3.994, 10.707], [7.624, 4.59, 7.533], [2.354, 9.015, 10.407], [7.386, 1.085, 14.102], [3.666, 5.586, 10.831], [2.747, 1.06, 10.185], [8.337, 10.475, 7.793], [10.288, 6.881, 9.104], [7.386, 8.302, 8.841], [2.049, 4.032, 9.3], [7.85, 8.702, 11.572], [5.408, 3.419, 7.396], [9.9, 5.67, 8.098], [1.744, 1.942, 15.785], [4.921, 6.419, 11.564], [10.489, 1.35, 7.381], [3.357, 1.663, 6.101], [2.815, 8.705, 11.959], [8.288, 2.269, 6.461], [0.571, 6.127, 15.263], [4.216, 7.826, 11.963], [3.6, 6.278, 14.178], [7.566, 7.738, 10.351], [9.252, 4.658, 5.611], [2.946, 2.609, 7.382], [0.332, 9.541, 5.95], [1.469, 4.298, 11.683], [2.288, 4.052, 7.71], [7.985, 3.82, 6.143], [8.599, 2.178, 9.097], [8.109, 3.089, 10.345], [4.647, 9.438, 7.182], [2.779, 10.218, 9.317], [0.233, 6.815, 5.928], [1.908, 10.267, 7.9], [6.268, 4.406, 8.386], [8.918, 1.454, 7.699], [4.84, 5.424, 5.778], [7.447, 7.726, 15.395], [10.433, 8.205, 8.177], [1.921, 1.576, 14.195], [6.733, 3.905, 9.837], [7.622, 9.087, 7.456], [9.108, 7.042, 10.219], [4.16, 0.255, 6.329], [5.475, 5.844, 8.353], [10.332, 4.332, 12.023], [4.175, 7.852, 6.935], [10.364, 5.351, 6.566], [8.543, 8.26, 6.403], [1.026, 4.237, 6.709], [5.1, 5.765, 14.47], [5.003, 4.516, 15.475], [4.233, 2.712, 5.185], [7.612, 2.393, 11.679], [5.255, 3.833, 5.8], [8.226, 1.146, 16.424], [6.548, 0.844, 23.825], [6.533, 2.788, 19.664], [6.552, 4.343, 23.835], [1.297, 0.842, 23.826], [9.528, 4.26, 16.4], [2.593, 9.584, 23.456], [7.715, 7.536, 19.612], [6.26, 6.069, 19.649], [9.319, 2.592, 22.066], [5.652, 0.83, 19.949], [2.055, 3.513, 16.142], [5.535, 0.721, 16.018], [8.99, 7.844, 23.878], [6.597, 6.09, 21.873], [4.374, 0.865, 18.026], [5.3, 4.352, 20.296], [6.593, 9.594, 21.868], [1.185, 6.096, 19.787], [0.418, 0.824, 20.05], [2.489, 7.604, 19.348], [5.288, 7.868, 20.278], [6.598, 2.6, 21.871], [7.204, 9.315, 15.377], [0.796, 4.943, 16.907], [1.345, 6.088, 21.873], [2.595, 2.588, 23.459], [6.549, 7.845, 23.826], [6.55, 9.39, 19.675], [7.271, 4.602, 18.689], [7.845, 9.59, 23.452], [4.065, 9.586, 22.066], [10.431, 0.842, 22.352], [7.846, 2.59, 23.456], [3.234, 8.786, 15.849], [7.846, 6.091, 23.458], [2.594, 6.086, 23.461], [10.43, 7.841, 22.352], [3.739, 7.838, 23.883], [2.192, 7.296, 14.91], [3.743, 4.336, 23.885], [5.491, 2.726, 17.893], [5.18, 7.838, 22.355], [0.052, 7.9, 20.22], [4.068, 6.088, 22.072], [9.668, 0.959, 18.006], [1.297, 7.838, 23.828], [10.434, 4.341, 22.356], [0.237, 4.364, 20.342], [1.394, 9.481, 19.677], [8.99, 0.838, 23.877], [9.317, 9.592, 22.06], [2.154, 4.64, 18.698], [3.738, 0.833, 23.879], [1.348, 2.598, 21.872], [0.174, 9.508, 18.058], [10.478, 6.334, 18.192], [3.001, 9.906, 18.604], [3.748, 7.99, 17.792], [5.184, 4.34, 22.36], [4.942, 6.309, 18.121], [1.436, 2.761, 19.701], [3.149, 10.116, 12.697], [4.07, 2.59, 22.072], [1.344, 9.589, 21.869], [8.993, 4.339, 23.879], [5.179, 0.838, 22.353], [3.179, 2.076, 19.096], [9.213, 8.007, 18.39], [1.301, 4.34, 23.834], [5.372, 9.38, 18.038], [9.318, 6.091, 22.069], [3.023, 1.162, 16.459], [9.595, 8.134, 12.608], [8.454, 7.243, 14.228], [5.511, 5.481, 12.852], [7.485, 3.924, 14.754], [7.631, 3.441, 16.861], [4.5, 1.891, 13.249], [2.664, 6.373, 16.778], [3.987, 4.458, 17.355], [2.76, 1.715, 12.154], [6.404, 2.812, 13.297], [9.182, 5.179, 14.471], [8.192, 2.135, 18.819], [1.702, 7.952, 12.923], [3.855, 0.262, 14.661], [8.282, 9.882, 18.737], [8.166, 7.384, 16.805], [6.03, 6.944, 15.133], [9.654, 1.268, 14.145], [0.295, 2.639, 18.154]]}, "structure_after_r2SCAN": {"cell_angstrom": [10.5, 10.5, 29.0], "elements": "O O Si O O Si O Si Si O O O Si O O O O O O O O O O Si O O O O O Si Si O Si Si O O O O Si O O O O Si Si O Si Si Si O O Si Si O Si O O O Si O O O Si O Si O O Si O O O Si O O Hf O O O Hf O Hf O O O O O O Hf O O Hf O O O O O Hf O Hf O Hf O Hf O Hf Hf O Hf Hf Hf O Hf O O Hf O O Hf O Hf O Hf O O O O O O O O Hf Hf O Hf O O O O Hf O Hf O O O O Tm O O O Tm O O Tm Tm Tm Tm O O Tm O O O Tm O", "tags": "10111001000001111011110001100110010111100010001010000010110100100001101012122121121112211211112112221122221222212121212211221221111211122221121211111111111111111111", "positions_angstrom": [[6.237, 6.898, 10.781], [4.267, 9.809, 8.723], [2.125, 5.281, 10.379], [9.901, 6.141, 12.398], [-0.195, 1.885, 15.752], [1.011, 0.326, 6.676], [6.202, 9.382, 6.802], [6.537, 0.832, 15.239], [4.406, 6.244, 7.144], [1.91, 1.123, 5.574], [3.037, 5.492, 7.535], [6.726, 3.792, 5.115], [10.164, 8.204, 6.563], [1.154, 6.495, 9.92], [9.911, 3.738, 13.234], [9.784, 10.515, 13.182], [9.498, 4.151, 10.602], [7.624, 4.59, 7.533], [2.257, 9.135, 10.348], [6.77, 1.421, 13.764], [3.654, 5.736, 10.714], [2.753, 1.181, 10.03], [8.337, 10.475, 7.793], [10.288, 6.881, 9.104], [7.386, 8.302, 8.841], [2.068, 4.054, 9.317], [7.881, 8.9, 11.425], [5.408, 3.419, 7.396], [9.9, 5.67, 8.098], [1.321, 2.445, 15.5], [4.807, 6.627, 11.519], [10.489, 1.35, 7.381], [3.357, 1.663, 6.101], [2.682, 8.935, 11.917], [8.288, 2.269, 6.461], [0.203, 6.448, 15.096], [4.057, 8.001, 11.942], [3.33, 6.455, 14.205], [7.579, 7.799, 10.343], [9.252, 4.658, 5.611], [2.946, 2.609, 7.382], [0.332, 9.541, 5.95], [1.439, 4.48, 11.663], [2.288, 4.052, 7.71], [7.985, 3.82, 6.143], [8.599, 2.178, 9.097], [8.22, 3.168, 10.312], [4.647, 9.438, 7.182], [2.786, 10.285, 9.278], [0.233, 6.815, 5.928], [1.908, 10.267, 7.9], [6.268, 4.406, 8.386], [8.918, 1.454, 7.699], [4.84, 5.424, 5.778], [7.112, 8.196, 15.125], [10.433, 8.205, 8.177], [1.681, 1.995, 13.972], [6.756, 3.914, 9.865], [7.622, 9.087, 7.456], [9.059, 7.034, 10.153], [4.16, 0.255, 6.329], [5.475, 5.844, 8.353], [10.292, 4.653, 11.959], [4.175, 7.852, 6.935], [10.364, 5.351, 6.566], [8.543, 8.26, 6.403], [1.026, 4.237, 6.709], [4.864, 6.029, 14.412], [4.921, 4.918, 15.582], [4.233, 2.712, 5.185], [7.844, 2.499, 11.707], [5.255, 3.833, 5.8], [7.774, 1.577, 16.024], [6.009, 1.452, 23.534], [6.085, 3.384, 19.384], [6.012, 4.952, 23.544], [0.758, 1.45, 23.535], [8.85, 4.816, 16.197], [2.053, 10.193, 23.166], [7.235, 8.147, 19.36], [5.824, 6.646, 19.374], [8.779, 3.2, 21.775], [5.151, 1.421, 19.718], [1.618, 4.008, 15.933], [5.09, 1.255, 15.826], [8.45, 8.452, 23.587], [6.057, 6.699, 21.582], [3.877, 1.433, 17.81], [4.775, 4.946, 19.992], [6.054, 10.202, 21.577], [0.657, 6.693, 19.501], [-0.099, 1.436, 19.765], [1.961, 8.203, 19.146], [4.768, 8.465, 19.971], [6.058, 3.208, 21.58], [6.635, 9.734, 15.076], [0.159, 5.27, 16.766], [0.806, 6.696, 21.582], [2.056, 3.196, 23.168], [6.01, 8.453, 23.536], [6.074, 9.987, 19.401], [6.769, 5.152, 18.418], [7.305, 10.199, 23.161], [3.526, 10.195, 21.775], [9.892, 1.45, 22.061], [7.306, 3.198, 23.165], [2.85, 9.195, 15.681], [7.306, 6.699, 23.168], [2.054, 6.694, 23.17], [9.891, 8.449, 22.062], [3.199, 8.446, 23.593], [1.904, 7.542, 14.864], [3.204, 4.944, 23.594], [4.998, 3.244, 17.683], [4.64, 8.446, 22.065], [-0.481, 8.505, 19.94], [3.528, 6.696, 21.782], [9.158, 1.553, 17.628], [0.757, 8.446, 23.538], [9.894, 4.949, 22.065], [-0.336, 4.958, 20.06], [0.877, 10.086, 19.402], [8.45, 1.446, 23.586], [8.777, 10.2, 21.769], [1.611, 5.177, 18.528], [3.198, 1.441, 23.588], [0.808, 3.206, 21.581], [-0.298, 10.112, 17.762], [9.986, 6.892, 17.902], [2.551, 10.496, 18.473], [3.325, 8.538, 17.664], [4.645, 4.948, 22.069], [4.518, 6.871, 17.88], [0.901, 3.346, 19.442], [2.962, 10.392, 12.56], [3.53, 3.199, 21.781], [0.804, 10.197, 21.579], [8.453, 4.947, 23.588], [4.639, 1.446, 22.063], [2.668, 2.757, 18.779], [8.75, 8.61, 18.14], [0.761, 4.949, 23.543], [4.905, 9.973, 17.787], [8.778, 6.699, 21.778], [2.523, 1.616, 16.272], [9.589, 8.577, 12.571], [8.234, 7.732, 14.056], [5.243, 5.635, 12.813], [7.167, 4.18, 14.265], [6.88, 3.956, 16.436], [4.164, 2.327, 12.921], [2.262, 6.855, 16.729], [3.473, 4.953, 17.332], [2.433, 2.045, 11.9], [6.075, 3.174, 12.764], [8.814, 5.581, 14.191], [7.658, 2.686, 18.407], [1.508, 8.252, 12.845], [3.436, 0.682, 14.5], [7.803, 10.474, 18.446], [7.735, 7.966, 16.585], [5.8, 7.277, 14.846], [9.021, 1.78, 13.784], [-0.222, 3.278, 17.853]]}, "notes_on_the_results": {"known_limit": "Where our DFT code holds a lanthanide's 4f shell in the core, it uses pslibrary's PAW files with an added f projector. That projector was set by agreement with VASP, so a repeat in VASP isn't wholly independent. "}, "run_times": ["melt and quench of 2 cells with the learned potential PET-MAD, 64 runs (164 atoms): 2,026 to 4,630 s each on 4 vCPUs (AMD EPYC, Intel Xeon).", "r²SCAN relaxation in our DFT code, 127 runs (164 atoms): 117 to 1,345 s each on 16 vCPUs (AMD EPYC, Intel Xeon).", "HSE06 single point in our DFT code, 4 runs (164 atoms): 503 to 930 s each on 16 vCPUs (AMD EPYC, Intel Xeon)."]}